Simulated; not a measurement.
{"material": "YAu on H-terminated diamond(111)", "family": "contacts to diamond", "design": {"semiconductor": "diamond", "face": "(111)", "contact": "YAu", "termination": "H"}, "name": "YAu on H-terminated diamond(111)", "semiconductor": "diamond", "semiconductor_face": "(111)", "contact": "YAu", "contact_structure": "relaxed from COD 1510318", "contact_space_group": "Pm-3m", "spin": "none, so any magnetic order is left out", "terminating_element": "H", "segregated_element": null, "method": "Periodic cells of alternating semiconductor and contact, each with two interfaces and its own orientation of the contact, which takes the strain. The learned potential PET-MAD chose each cell's endings and arrangement. Our DFT code then relaxed all but the semiconductor's middle in r²SCAN (PAW, 480 eV). A barrier joins r²SCAN's Fermi level to the bulk's HSE06 band edges through the electrostatic potential in that middle, with spin–orbit coupling in the valence edge. It and the interface energy are means of the cell's two interfaces. The interface energy is against the bulk semiconductor and the strained contact, whose strain energy is the learned potential's, at the chemical potentials given, which are in the middle of any range that is left free, and against the pure element for any added atoms. That with no reservoir has each cell at the potentials that favour it least, of those that the two crystals allow. A relaxation has settled once its forces are under 0.12 eV/Å and the next step promises under 0.03 eV, or once they are under 0.35 eV/Å and two steps have gained under 0.03 eV.", "check_against_measurements": {"summary": "This method failed its comparison with measurements on such contacts. Against published hole barriers of 38 contacts on bare or terminated diamond, it was 0.62 eV off (root mean square), and 0.31 eV too high on average. The difference between two contacts or terminations was 0.66 eV off, which ties with the 0.67 eV of predicting none. Compounds and interface energies are unchecked. That comparison came before terminated faces were made to keep their order, and a rerun of most of those cases was no better. The calculated gap is 5.30 eV, against a measured 5.47 (as quoted by Baumann and Nemanich, Journal of Applied Physics 83, 2072, 1998). So these values are this method's, and aren't known to be a real contact's.", "properties": {}}, "notes": ["the interface energy includes the added atoms' binding, against their own gas or crystal, so it can be negative", "every interface is clean and at 0 K; the search lets the outer 3 to 4 Å of each crystal mix, which for a reactive metal can take up most or all of the contact, as that may be only 11 Å thick", "the search is short and can miss the lowest arrangement, and the barriers have no image lowering or band bending", "the k-mesh is shifted to leave out the zone's centre, so states at a band's very edge aren't sampled; a negative barrier means that the Fermi level lies in the band, and its size is rough", "VASP supplied the band edges' small steps from the k-mesh to the true extrema, and the spin–orbit shift", "each face has one terminating atom for each of its outer atoms, and the search favoured arrangements that keep that layer on it under the contact"], "electron_barrier_eV": 3.96, "hole_barrier_eV": 1.34, "hse06_band_gap_eV": 5.3, "interface_energy_J_per_m2": -0.01, "interface_energy_with_no_reservoir_J_per_m2": 0.33, "values_are": "means over the cells", "cells_without_a_result": 0, "barrier_standard_error_eV": 0.1, "barrier_standard_error_is": "from the 0.14 eV by which such a contact's cells usually scatter", "chemical_potentials_against_the_elements_eV": {"C": 0.0, "Y": -0.94, "Au": -0.94}, "cells": [{"contact_face": "(111)", "contact_strains_percent": [-0.7, -0.7], "area_angstrom2": 22.0, "formula": "C80H8Au7Y6", "electron_barrier_eV": 3.95, "hole_barrier_eV": 1.34, "interface_energy_J_per_m2": -0.01, "k_mesh": [6, 6, 1], "largest_force_eV_per_angstrom": 0.22, "relaxation_settled": true, "thickest_mixed_layer_angstrom": 0.0, "contact_atoms": 13, "contact_atoms_over_3.6_angstrom_from_the_semiconductors": 13, "structure_from_the_learned_potential": {"lattice_angstrom": [[5.035, 0.0, 0.0], [-2.518, 4.361, 0.0], [1.249, 0.695, 38.102]], "species": ["Y", "Au", "Y", "Au", "H", "H", "H", "H", "C", "C", "C", "C", "C", "C", "C", "C", "C", "C", "C", "C", "C", "C", "C", "C", "C", "C", "C", "C", "C", "C", "C", "C", "C", "C", "C", "C", "C", "C", "C", "C", "C", "C", "C", "C", "C", "C", "C", "C", "C", "C", "C", "C", "C", "C", "C", "C", "C", "C", "C", "C", "C", "C", "C", "C", "C", "C", "C", "C", "C", "C", "C", "C", "C", "C", "C", "C", "C", "C", "C", "C", "C", "C", "C", "C", "C", "C", "C", "C", "H", "H", "H", "H", "Au", "Y", "Au", "Y", "Au", "Y", "Au", "Y", "Au"], "cartesian_positions_angstrom": [[1.267, 2.184, -16.948], [-1.254, 3.638, -16.014], [3.785, 0.729, -14.749], [1.265, 2.185, -14.098], [-0.006, -0.001, -11.601], [1.253, 2.176, -11.603], [-1.26, 2.179, -11.597], [-0.008, 4.363, -11.604], [-0.01, -0.002, -10.496], [-1.267, 2.177, -10.492], [2.511, -0.001, -10.498], [1.251, 2.179, -10.494], [1.251, 0.724, -10.019], [2.51, 2.906, -10.012], [-0.008, 2.906, -10.017], [3.768, 0.723, -10.015], [3.773, 0.728, -8.468], [1.254, 0.727, -8.472], [2.511, 2.908, -8.463], [-0.005, 2.909, -8.47], [-0.003, 1.455, -7.959], [-1.263, 3.635, -7.957], [1.251, 3.636, -7.954], [2.512, 1.451, -7.956], [-1.267, 3.631, -6.418], [1.254, 3.632, -6.414], [-0.006, 1.454, -6.419], [2.513, 1.453, -6.417], [-1.264, 2.18, -5.902], [1.254, 2.178, -5.903], [2.51, -0.003, -5.906], [-0.005, 0.0, -5.906], [1.258, 2.183, -4.364], [3.774, 2.18, -4.362], [2.512, -0.001, -4.365], [5.031, 0.002, -4.364], [1.255, 0.729, -3.852], [-0.002, 2.907, -3.85], [3.77, 0.726, -3.851], [2.516, 2.91, -3.849], [1.259, 0.727, -2.313], [0.0, 2.907, -2.313], [3.777, 0.727, -2.313], [2.518, 2.907, -2.313], [2.518, 1.454, -1.799], [1.259, 3.634, -1.799], [0.0, 1.454, -1.799], [-1.259, 3.634, -1.799], [2.518, 1.454, -0.257], [1.259, 3.634, -0.257], [0.0, 1.454, -0.257], [-1.259, 3.634, -0.257], [-1.259, 2.18, 0.257], [-2.518, 4.361, 0.257], [1.259, 2.18, 0.257], [0.0, 4.361, 0.257], [-1.259, 2.18, 1.799], [-2.518, 4.361, 1.799], [1.259, 2.18, 1.799], [0.0, 4.361, 1.799], [0.0, 2.907, 2.313], [1.259, 0.727, 2.313], [2.518, 2.907, 2.313], [3.777, 0.727, 2.313], [0.002, 2.909, 3.85], [1.259, 0.727, 3.851], [2.518, 2.909, 3.85], [3.778, 0.727, 3.85], [-1.258, 3.635, 4.364], [2.519, 1.454, 4.363], [0.002, 1.455, 4.363], [1.26, 3.634, 4.367], [-1.26, 3.635, 5.906], [2.516, 1.455, 5.903], [1.255, 3.636, 5.908], [-0.004, 1.454, 5.904], [-0.003, 4.364, 6.421], [2.516, 4.362, 6.419], [1.256, 2.18, 6.417], [-1.261, 2.182, 6.419], [-0.001, 4.359, 7.966], [1.258, 2.182, 7.964], [2.516, 4.36, 7.964], [3.776, 2.18, 7.965], [-0.003, 2.906, 8.45], [3.774, 0.727, 8.449], [1.258, 0.726, 8.445], [2.518, 2.906, 8.448], [3.783, 0.725, 9.555], [-0.014, 2.91, 9.556], [1.257, 0.725, 9.55], [2.513, 2.902, 9.558], [2.519, 2.889, 12.047], [0.004, 4.339, 12.704], [-0.003, 1.432, 13.973], [2.519, 2.883, 14.897], [0.001, 4.338, 15.745], [0.003, 1.43, 17.001], [2.516, 2.885, 18.027], [0.002, 4.336, 19.055], [-0.002, 1.429, 20.311]]}, "structure_relaxed_in_r2scan": {"lattice_angstrom": [[5.035, 0.0, 0.0], [-2.518, 4.361, 0.0], [1.228, 0.73, 38.019]], "species": ["Y", "Au", "Y", "Au", "H", "H", "H", "H", "C", "C", "C", "C", "C", "C", "C", "C", "C", "C", "C", "C", "C", "C", "C", "C", "C", "C", "C", "C", "C", "C", "C", "C", "C", "C", "C", "C", "C", "C", "C", "C", "C", "C", "C", "C", "C", "C", "C", "C", "C", "C", "C", "C", "C", "C", "C", "C", "C", "C", "C", "C", "C", "C", "C", "C", "C", "C", "C", "C", "C", "C", "C", "C", "C", "C", "C", "C", "C", "C", "C", "C", "C", "C", "C", "C", "C", "C", "C", "C", "H", "H", "H", "H", "Au", "Y", "Au", "Y", "Au", "Y", "Au", "Y", "Au"], "cartesian_positions_angstrom": [[1.249, 2.162, -16.934], [-1.29, 3.628, -15.931], [3.743, 0.722, -14.718], [1.218, 2.18, -14.143], [0.005, -0.0, -11.618], [1.256, 2.183, -11.618], [-1.259, 2.187, -11.62], [-0.003, 4.36, -11.621], [0.001, 0.002, -10.512], [-1.26, 2.182, -10.515], [2.518, 0.004, -10.516], [1.257, 2.181, -10.51], [1.259, 0.73, -10.027], [2.515, 2.907, -10.029], [-0.0, 2.91, -10.029], [3.777, 0.729, -10.028], [3.773, 0.728, -8.475], [1.257, 0.728, -8.477], [2.516, 2.907, -8.479], [-0.004, 2.907, -8.479], [-0.002, 1.454, -7.968], [-1.262, 3.635, -7.97], [1.257, 3.633, -7.97], [2.515, 1.456, -7.966], [-1.258, 3.635, -6.43], [1.258, 3.635, -6.426], [-0.001, 1.453, -6.425], [2.518, 1.454, -6.424], [-1.26, 2.181, -5.911], [1.259, 2.18, -5.91], [2.517, 0.002, -5.909], [0.001, -0.001, -5.914], [1.258, 2.182, -4.366], [3.779, 2.183, -4.37], [2.523, 0.002, -4.369], [5.037, 0.001, -4.371], [1.263, 0.726, -3.858], [-0.0, 2.911, -3.854], [3.779, 0.731, -3.854], [2.52, 2.907, -3.858], [1.259, 0.727, -2.313], [0.0, 2.907, -2.313], [3.777, 0.727, -2.313], [2.518, 2.907, -2.313], [2.518, 1.454, -1.799], [1.259, 3.634, -1.799], [0.0, 1.454, -1.799], [-1.259, 3.634, -1.799], [2.518, 1.454, -0.257], [1.259, 3.634, -0.257], [0.0, 1.454, -0.257], [-1.259, 3.634, -0.257], [-1.259, 2.18, 0.257], [-2.518, 4.361, 0.257], [1.259, 2.18, 0.257], [0.0, 4.361, 0.257], [-1.259, 2.18, 1.799], [-2.518, 4.361, 1.799], [1.259, 2.18, 1.799], [0.0, 4.361, 1.799], [0.0, 2.907, 2.313], [1.259, 0.727, 2.313], [2.518, 2.907, 2.313], [3.777, 0.727, 2.313], [-0.0, 2.908, 3.858], [1.259, 0.726, 3.857], [2.517, 2.908, 3.857], [3.776, 0.726, 3.858], [-1.261, 3.634, 4.371], [2.517, 1.457, 4.37], [-0.0, 1.454, 4.372], [1.259, 3.633, 4.376], [-1.258, 3.633, 5.913], [2.52, 1.453, 5.91], [1.259, 3.636, 5.916], [-0.001, 1.454, 5.912], [-0.0, 4.362, 6.426], [2.519, 4.36, 6.426], [1.261, 2.18, 6.424], [-1.26, 2.18, 6.424], [0.001, 4.359, 7.979], [1.258, 2.181, 7.976], [2.518, 4.359, 7.979], [3.777, 2.181, 7.977], [0.0, 2.906, 8.467], [3.777, 0.727, 8.468], [1.259, 0.727, 8.46], [2.518, 2.906, 8.458], [3.783, 0.731, 9.574], [-0.002, 2.899, 9.573], [1.252, 0.73, 9.566], [2.521, 2.907, 9.567], [2.536, 2.859, 12.122], [0.011, 4.318, 12.699], [0.009, 1.411, 13.913], [2.506, 2.877, 14.915], [-0.031, 4.341, 15.746], [-0.02, 1.428, 16.991], [2.492, 2.884, 18.0], [-0.032, 4.341, 19.01], [-0.022, 1.428, 20.256]]}}, {"contact_face": "(111)", "contact_strains_percent": [-0.7, -0.7], "area_angstrom2": 22.0, "formula": "C80H8Au7Y6", "electron_barrier_eV": 3.96, "hole_barrier_eV": 1.34, "interface_energy_J_per_m2": -0.01, "k_mesh": [6, 6, 1], "largest_force_eV_per_angstrom": 0.304, "relaxation_settled": true, "thickest_mixed_layer_angstrom": 0.0, "contact_atoms": 13, "contact_atoms_over_3.6_angstrom_from_the_semiconductors": 13, "structure_from_the_learned_potential": {"lattice_angstrom": [[5.035, 0.0, 0.0], [-2.518, 4.361, 0.0], [2.516, -1.486, 38.104]], "species": ["Y", "Au", "Y", "Au", "H", "H", "H", "H", "C", "C", "C", "C", "C", "C", "C", "C", "C", "C", "C", "C", "C", "C", "C", "C", "C", "C", "C", "C", "C", "C", "C", "C", "C", "C", "C", "C", "C", "C", "C", "C", "C", "C", "C", "C", "C", "C", "C", "C", "C", "C", "C", "C", "C", "C", "C", "C", "C", "C", "C", "C", "C", "C", "C", "C", "C", "C", "C", "C", "C", "C", "C", "C", "C", "C", "C", "C", "C", "C", "C", "C", "C", "C", "C", "C", "C", "C", "C", "C", "H", "H", "H", "H", "Au", "Y", "Au", "Y", "Au", "Y", "Au", "Y", "Au"], "cartesian_positions_angstrom": [[1.261, 2.184, -16.953], [3.777, 0.73, -16.021], [-1.257, 3.636, -14.755], [1.26, 2.185, -14.101], [0.003, 0.013, -11.606], [1.255, 2.189, -11.61], [-1.262, 2.181, -11.613], [2.519, 0.005, -11.611], [-0.003, 0.001, -10.501], [-1.264, 2.182, -10.508], [2.514, 0.003, -10.506], [1.256, 2.183, -10.502], [3.772, 0.729, -10.021], [2.514, 2.91, -10.017], [1.256, 0.729, -10.017], [-0.004, 2.912, -10.021], [2.515, 2.909, -8.473], [1.258, 0.733, -8.469], [3.771, 0.734, -8.472], [-0.005, 2.911, -8.473], [-1.261, 3.637, -7.959], [1.256, 3.636, -7.96], [2.515, 1.457, -7.958], [-0.002, 1.458, -7.96], [-0.002, 1.458, -6.415], [-1.26, 3.633, -6.416], [2.519, 1.458, -6.416], [1.257, 3.634, -6.417], [5.034, 0.002, -5.904], [2.516, 0.002, -5.904], [3.775, 2.184, -5.904], [1.258, 2.183, -5.906], [3.776, 2.183, -4.368], [1.256, 2.184, -4.366], [0.001, 0.0, -4.365], [2.515, 0.002, -4.365], [1.257, 0.73, -3.855], [-0.004, 2.91, -3.853], [3.776, 0.729, -3.855], [2.517, 2.908, -3.854], [1.259, 0.727, -2.313], [0.0, 2.907, -2.313], [3.777, 0.727, -2.313], [2.518, 2.907, -2.313], [2.518, 1.454, -1.799], [1.259, 3.634, -1.799], [0.0, 1.454, -1.799], [-1.259, 3.634, -1.799], [2.518, 1.454, -0.257], [1.259, 3.634, -0.257], [0.0, 1.454, -0.257], [-1.259, 3.634, -0.257], [-1.259, 2.18, 0.257], [-2.518, 4.361, 0.257], [1.259, 2.18, 0.257], [0.0, 4.361, 0.257], [-1.259, 2.18, 1.799], [-2.518, 4.361, 1.799], [1.259, 2.18, 1.799], [0.0, 4.361, 1.799], [0.0, 2.907, 2.313], [1.259, 0.727, 2.313], [2.518, 2.907, 2.313], [3.777, 0.727, 2.313], [0.002, 2.904, 3.856], [1.258, 0.724, 3.859], [2.518, 2.906, 3.845], [3.777, 0.723, 3.851], [0.0, 1.45, 4.363], [1.26, 3.631, 4.368], [-1.259, 3.631, 4.366], [2.517, 1.451, 4.368], [1.259, 3.625, 5.904], [-0.001, 1.444, 5.908], [2.519, 1.445, 5.91], [-1.262, 3.624, 5.908], [-1.259, 2.172, 6.424], [-0.002, -0.01, 6.417], [1.26, 2.173, 6.419], [0.001, 4.35, 6.418], [-1.258, 2.175, 7.967], [0.0, -0.006, 7.966], [2.517, -0.006, 7.967], [1.258, 2.173, 7.971], [3.777, 0.723, 8.45], [-0.003, 2.902, 8.447], [2.521, 2.9, 8.453], [1.258, 0.718, 8.447], [0.007, 2.91, 9.552], [3.78, 0.72, 9.558], [2.522, 2.9, 9.558], [1.248, 0.718, 9.551], [3.78, 0.713, 12.047], [-1.255, 3.614, 12.702], [1.256, 2.158, 13.971], [3.777, 0.704, 14.896], [-1.258, 3.613, 15.743], [1.261, 2.156, 16.997], [3.776, 0.704, 18.026], [-1.255, 3.609, 19.051], [1.258, 2.157, 20.312]]}, "structure_relaxed_in_r2scan": {"lattice_angstrom": [[5.035, 0.0, 0.0], [-2.518, 4.361, 0.0], [2.56, -1.509, 38.03]], "species": ["Y", "Au", "Y", "Au", "H", "H", "H", "H", "C", "C", "C", "C", "C", "C", "C", "C", "C", "C", "C", "C", "C", "C", "C", "C", "C", "C", "C", "C", "C", "C", "C", "C", "C", "C", "C", "C", "C", "C", "C", "C", "C", "C", "C", "C", "C", "C", "C", "C", "C", "C", "C", "C", "C", "C", "C", "C", "C", "C", "C", "C", "C", "C", "C", "C", "C", "C", "C", "C", "C", "C", "C", "C", "C", "C", "C", "C", "C", "C", "C", "C", "C", "C", "C", "C", "C", "C", "C", "C", "H", "H", "H", "H", "Au", "Y", "Au", "Y", "Au", "Y", "Au", "Y", "Au"], "cartesian_positions_angstrom": [[1.243, 2.2, -16.948], [3.782, 0.734, -15.946], [-1.252, 3.64, -14.731], [1.273, 2.182, -14.154], [-0.01, -0.005, -11.62], [1.258, 2.183, -11.613], [-1.262, 2.18, -11.616], [2.518, -0.002, -11.614], [0.001, 0.002, -10.514], [-1.259, 2.182, -10.51], [2.517, 0.0, -10.508], [1.257, 2.182, -10.503], [3.778, 0.73, -10.023], [2.518, 2.91, -10.025], [1.257, 0.73, -10.023], [-0.001, 2.909, -10.023], [2.515, 2.909, -8.475], [1.255, 0.727, -8.476], [3.776, 0.725, -8.474], [-0.001, 2.909, -8.473], [-1.26, 3.633, -7.962], [1.258, 3.634, -7.962], [2.518, 1.452, -7.963], [-0.002, 1.454, -7.963], [0.0, 1.45, -6.42], [-1.258, 3.629, -6.422], [2.52, 1.45, -6.418], [1.262, 3.631, -6.422], [5.037, -0.002, -5.905], [2.518, -0.003, -5.91], [3.778, 2.179, -5.907], [1.259, 2.177, -5.913], [3.781, 2.176, -4.363], [1.257, 2.181, -4.371], [0.002, -0.003, -4.363], [2.521, -0.002, -4.37], [1.263, 0.727, -3.858], [0.002, 2.908, -3.854], [3.776, 0.722, -3.852], [2.517, 2.901, -3.854], [1.259, 0.727, -2.313], [0.0, 2.907, -2.313], [3.777, 0.727, -2.313], [2.518, 2.907, -2.313], [2.518, 1.454, -1.799], [1.259, 3.634, -1.799], [0.0, 1.454, -1.799], [-1.259, 3.634, -1.799], [2.518, 1.454, -0.257], [1.259, 3.634, -0.257], [0.0, 1.454, -0.257], [-1.259, 3.634, -0.257], [-1.259, 2.18, 0.257], [-2.518, 4.361, 0.257], [1.259, 2.18, 0.257], [0.0, 4.361, 0.257], [-1.259, 2.18, 1.799], [-2.518, 4.361, 1.799], [1.259, 2.18, 1.799], [0.0, 4.361, 1.799], [0.0, 2.907, 2.313], [1.259, 0.727, 2.313], [2.518, 2.907, 2.313], [3.777, 0.727, 2.313], [0.002, 2.912, 3.851], [1.261, 0.732, 3.851], [2.517, 2.91, 3.857], [3.777, 0.731, 3.854], [0.002, 1.458, 4.371], [1.258, 3.639, 4.368], [-1.257, 3.64, 4.366], [2.518, 1.456, 4.366], [1.258, 3.636, 5.913], [0.001, 1.454, 5.913], [2.516, 1.451, 5.906], [-1.261, 3.634, 5.907], [-1.261, 2.179, 6.415], [0.004, 0.003, 6.424], [1.26, 2.177, 6.421], [-0.005, 4.362, 6.425], [-1.259, 2.185, 7.974], [0.002, -0.002, 7.974], [2.517, 0.001, 7.975], [1.26, 2.181, 7.973], [3.779, 0.728, 8.448], [0.001, 2.907, 8.462], [2.515, 2.907, 8.461], [1.258, 0.728, 8.464], [-0.007, 2.89, 9.567], [3.782, 0.741, 9.556], [2.52, 2.9, 9.567], [1.257, 0.737, 9.57], [3.755, 0.725, 12.114], [-1.274, 3.628, 12.694], [1.243, 2.172, 13.911], [3.781, 0.706, 14.91], [-1.236, 3.603, 15.74], [1.268, 2.155, 16.987], [3.79, 0.698, 17.997], [-1.239, 3.602, 19.009], [1.267, 2.155, 20.258]]}}], "notes_on_the_results": {"notes": ["the search could add or remove atoms at the chemical potentials given, as if from a reservoir, and the interface energy includes what that gained; had the two crystals been their only source, with pure elements left over, the same cells would give 0.33 J/m², or less if those elements reacted in turn"]}, "run_times": ["structure search with the learned potential PET-MAD, 2 runs (101 atoms): 754 to 1,036 s each on 16 vCPUs (AMD EPYC, Intel Xeon).", "r²SCAN relaxation in our DFT code, 2 runs (101 atoms): 108 to 163 s each on 16 vCPUs (AMD EPYC, Intel Xeon).", "r²SCAN single point in our DFT code, 2 runs (101 atoms): 90 to 158 s each on 16 vCPUs (AMD EPYC, Intel Xeon)."]}